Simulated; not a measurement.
{"formula": "Rh4PdB2", "space_group": "Ima2", "property": "orbital make-up of the electronic states", "method": {"name": "r²SCAN, with Löwdin's projections of the states", "program": "our DFT code", "known_error": "In our tests on 61 crystals, our DFT code and VASP agreed within 0.05 eV on a centre and 1 point on a share nine times in ten, but another choice of orbitals often changes a share by 10 to 60% of itself, and typically moves a centre by 0.1 eV, or by 0.3 for an early metal's d and 0.7 for a metal's p."}, "notes": ["Our DFT code projects the states on free atoms' orbitals, made orthogonal by Löwdin's method, and our own script averages over energy, so counts and shares are approximate.", "A shell's centre is the mean energy of the middle 80% of its filled states, over all its element's atoms, and its marks are the means around their 10% and 90% points. Its count includes its share of the bonds, so a formally empty shell has one too.", "Energies are from the Fermi level, and states are counted down to −12 eV, or −17 for B 2p. A shell may have gaps between its marks, so its centre is a mean and needn't be a level. Weight in a distant band can pull a mark far out, and the centre too.", "Densities of states are of both spins, and are converged to about 5%, except beside narrow peaks and in dips. Those at the Fermi level are averaged over about 0.1 eV, so beside a steep edge they take in its tail.", "The rest of the states lies in shells that aren't named, such as most elements' outer s, or in no orbital, as between the atoms. Most metals' empty p shells aren't projected on, so their neighbours' counts and shares take in part of that weight."], "caution": "The crystal's structure or ground state is in some doubt; see the notes after the results.", "structure": {"cell": {"a": 5.631, "b": 12.555, "c": 4.817}, "sites": [["Rh", "4b", 0.25, 0.003, 0], ["Rh", "4b", 0.25, 0.6075, 0.0005], ["Rh", "8c", 0.013, 0.1871, 0.0043], ["Pd", "4b", 0.25, 0.1139, 0.5121], ["B", "4a", 0, 0, 0.3208], ["B", "4b", 0.25, 0.7488, 0.2553]], "relaxed_in": "r²SCAN", "starting_structure": "a calculated one from the Alexandria database"}, "values": {"filled_shells": {"Rh 4d": {"electrons_per_atom": 8.2, "centre_eV": -2.85, "lower_mark_eV": -5.7, "upper_mark_eV": -0.5}, "Pd 4d": {"electrons_per_atom": 9.2, "centre_eV": -3.07, "lower_mark_eV": -5.3, "upper_mark_eV": -0.9}, "B 2p": {"electrons_per_atom": 2.3, "centre_eV": -4.86, "lower_mark_eV": -7.0, "upper_mark_eV": -1.9}}, "states_at_the_fermi_level_per_eV_per_atom": 0.92, "mean_states_per_eV_per_atom_in_ranges_from_the_fermi_level": {"−1.5 to 0 eV": 1.08, "−0.3 to 0 eV": 1.04, "0 to 0.3 eV": 0.69, "0 to 1.5 eV": 0.45}, "shares_at_the_fermi_level_percent": {"Rh 4d": 84, "Pd 4d": 9, "B 2p": 2, "the rest": 4}, "states_at_the_fermi_level_per_eV_per_atom_of_its_element": {"Rh 4d": 1.35, "Pd 4d": 0.6, "B 2p": 0.076}}, "ground_state": {"method": "r²SCAN", "program": "our DFT code", "energy_above_hull_meV_per_atom": 99, "magnetic_order": "ferromagnetic", "kind_of_order_is_decided_in_this_method": false}, "notes_on_the_results": {"notes": ["Within 1.5 eV of the Fermi level the density of states, per eV and atom and averaged over about 0.1 eV, is highest (1.16) at −0.60 eV. Within 1.5 eV of the Fermi level it is lowest (0.33) at the upper end of that range.", "The remaining notes are on the crystal's structure and ground state.", "The magnetic order is undecided, since the lowest states are too close to rank with confidence. DFT often gives a metal weak moments that the real one lacks, so this one's may not be real."]}, "run_times": {"this_property": ["Our DFT code, r²SCAN single point with density of states (14 atoms, 8×8×8 k-mesh, 15×15×15 k-mesh for the density of states, spin-polarised): 5.5 min on 16 vCPUs (Intel Xeon)."]}}